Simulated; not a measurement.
{"formula": "Nb3InSn", "space_group": "P2_1/m", "property": "Mössbauer parameters", "of": {"nucleus": "119Sn"}, "method": {"name": "r²SCAN", "program": "dft", "known_error": "In our tests its isomer shifts missed 27 measured ones by 0.12 mm/s on average, and its splittings were typically a quarter off, and too large for tin(II)."}, "notes": ["The parameters are for atoms at rest. Velocities are for the γ ray of 23.87 keV. The splitting has the sign of eQVzz, for the excited level's tabulated quadrupole moment Q of −132 mb (Stone, IAEA, INDC(NDS)-0833, 2021).", "The isomer shift is against CaSnO₃ or SnO₂, from the density at the nucleus by a straight line that is fitted to the measured shifts of 27 sites. How well it ranks similar crystals hasn't been tested.", "Spin–orbit coupling is left out, which can move the gradients at and beside In and Sn. In our tests it moved some heavy elements' by next to nothing, and Bi's in Bi₂Se₃ by over half.", "Where the asymmetry is near 1, the signs and Vzz's axis say little."], "structure": {"cell": {"a": 7.164, "b": 3.651, "c": 7.419, "beta": 93.9}, "sites": [["Nb", "2e", 0.0298, 0.25, 0.1503], ["Nb", "2e", 0.254, 0.25, 0.7538], ["Nb", "2e", 0.4673, 0.25, 0.3499], ["In", "2e", 0.8431, 0.25, 0.5504], ["Sn", "2e", 0.6674, 0.25, 0.9396]], "relaxed_in": "r²SCAN", "starting_structure": "a calculated one from the Alexandria database"}, "values": {"sites": {"Sn": {"isomer_shift_mm_per_s": 1.66, "quadrupole_splitting_mm_per_s": 1.2, "Vzz_1e21_V_per_m2": -12.7, "asymmetry": 0.94, "Vzz_axis": "at 41° to its shortest bond (to Nb)"}}}, "ground_state": {"method": "r²SCAN", "program": "dft", "energy_above_hull_meV_per_atom": 70, "magnetic_order": "none"}, "notes_on_the_results": {"notes": ["By Löwdin's projections, Sn's valence shell holds 1.26 s and 2.80 p electrons, of which the p orbital along the axis of Vzz holds 1.03 electrons, and the two across it 0.88 each on average. These counts move charge from anions to cations, so they compare only between sites with like neighbours, and to about 0.03 electron. In our tests an imbalance of under 0.2 electron followed the gradient poorly. In a few test crystals an s electron was worth about +3.6 mm/s of shift, and a p electron −0.4."]}, "run_times": {"this_property": ["r²SCAN single point with electric field gradients, 2 runs (10 atoms): 18 s (980 k-points) and 39 s (1,980 k-points) on 16 vCPUs (AMD EPYC).", "r²SCAN single point (10 atoms, 450 k-points): 15 s on 16 vCPUs (AMD EPYC).", "Together these used 19 vCPU-minutes."]}}